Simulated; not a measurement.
{"title": "A matched pair for the selective deposition of Mo: MoCl₅, with Hacac as the inhibitor, on Pt(111) and on SiO₂", "precursor": "MoCl₅ [molybdenum pentachloride]", "inhibitor": "Hacac [acetylacetone (enol)]", "co-reactant": "H₂ [hydrogen]", "series": ["Selective deposition: MoCl₅ [molybdenum pentachloride], after Hacac [acetylacetone (enol)], on two surfaces. The first is each member in turn, and the second is amorphous SiO₂ with 4.1 OH per nm²", "Selective deposition: MoCl₅ [molybdenum pentachloride], after each inhibitor, on two surfaces. The first is bare Pt(111), and the second is amorphous SiO₂ with 4.1 OH per nm²"], "method": "Plane-wave PAW DFT, on periodic slabs. Learned potentials quenched any glass and proposed the poses and paths, and r²SCAN+rVV10 refined the lowest, so it gives the structures, bond lengths and charges. The other functionals' energies are single points on those structures, with hybrids only where the slab has a gap. A lower pose or path may exist, and only a few sorts of first reaction were searched. On a layer those were up to three sorts at what is left of the surface, and one attack on the inhibitor.", "known_errors": "Such calculations failed our test of whether they predict a measured selectivity. A kinetic rule, which we fixed beforehand, turned their energies into a call of growth on one surface, on the other, or with no selectivity. It was right for 22 of 50 published cases (44%), where always saying “no selectivity” is right for 25. Of the 25 selective cases it got 6 and had 3 backwards, and it called 9 of the other 25 selective. Where all the functionals agreed it was right for 19 of 38. On 24 further cases it got 11, as does that same guess. This tests the slabs, the energies and that rule together, and says nothing of any one energy's accuracy. The simpler comparisons of rates that are given here weren't tested themselves, and neither they nor the methods' agreement should be read as a forecast of whether or where a film grows. Each surface is one small, ideal patch, which is taken to stay as it is. A rate is that of the most reactive site that was found, however scarce, so a face with few such sites can seem as reactive as one with many. Steps, grain boundaries, dirt, later reactions, the precursor's decomposition in the gas and the growth of nuclei are left out, so a ratio of first steps' rates isn't a film's selectivity. This method's transition states missed our check against measurements: r²SCAN+rVV10 put 18 of 19, mostly of small molecules on silicon and metals, lower against the gas than experiments do, and was off by 0.38 eV on average (76% of their mean size, or 3.7 decades in a rate at 250 °C), and rev-vdW-DF2 by 0.30 eV (59%). A second check judged r²SCAN+rVV10's mean errors by pass marks that we fixed beforehand. Its measurements are mostly of small molecules, and its desorptions mostly of weakly bound ones, near 200 K. The 55 free-energy barriers to desorption from metals were 22% off, mostly too high, which passes, but is no better than guessing one value for all (rev-vdW-DF2 was 30% off, mostly too low, and misses). Without Au and Ag r²SCAN+rVV10's error is 32%, which would miss. The 31 on bare oxides and graphite were 18% off, which passes (rev-vdW-DF2 was 29% off, and misses). The 20 prefactors of desorption were 1.5 decades off, mostly too high, which only just passes, but is no better than guessing one value for all. The 16 free-energy barriers to a first reaction on metals were 26% off, mostly too low, which misses (rev-vdW-DF2 was 26% off, mostly too low, and misses). The 14 free-energy barriers to a layer's decomposition on metals were 51% off, mostly too high, which misses, and is no better than guessing one value for all (rev-vdW-DF2 was 50% off, and misses). The worst was four times too high, in a perfect layer that left its fragments no free site, and 3 more layers gave no value. The 10 chances that a precursor reacts at a collision were 4.2 decades off, too high in 8, which misses, and is no better than guessing one value for all (rev-vdW-DF2 was 4.0 decades off, too high in 8, and misses). About half of those references are our estimates from the dose that saturates a face, whereas the calculation is for its best site. The 12 chances that H₂ or CH₄ reacts at a collision with a metal were 1.6 decades off, too high in 12, which passes (rev-vdW-DF2 was 1.0 decades off, too high in 10, and passes). The 43 full layers' densities were 27% off, which misses. On metals the outcome was right for 42 of 43 molecules that react on heating, and 18 of 27 that leave whole, which misses. Another 5 of its slowest cases hadn't ended. No rate was checked for a precursor of Mo, Ru or Hf, on a native oxide, or for any precursor on a layer. The SiO₂ slab isn't in its lowest form. The values here count from the slab as it was prepared, unless they say otherwise.", "definitions": "Energies are electronic ones, in eV, with no zero-point term. A binding energy, a top and a reaction energy count from the surface and the molecule apart, and are negative where they lie lower. A reaction's top is its highest saddle, or what stands in for one, and its products may lie higher still. Its barrier is that top above the whole molecule's bound state, as it's given. No barrier was searched between that state and the gas or a path's start, so the desorption barrier is taken as the binding's size. A reaction's values are those of the site where its path was followed, and its product may lie lower at another. A table of the fastest reaction's rates takes each method's own fastest at each temperature. But on a layer each reaction's way in from the gas was followed too, and gives the top where it's the harder step. A layer's loss counts from the intact layer, with any co-reactant apart. It's that of one of the better-held molecules, so a weaker one may go sooner, and the last ones later. A method that has no value for it is given r²SCAN+rVV10's in the fates. Those and the uptakes are a freshly dosed layer's, before any co-reactant. A star marks what is bound to the surface, and ·H a molecule or ligand that has taken up a hydrogen.", "rates": {"about": "Rates are by transition-state theory, from each named method's energies on r²SCAN+rVV10's structures, with a value for each temperature. The spread is the range of the methods' logarithms. rev-vdW-DF2 and optB88-vdW are close kin, so their agreement shows little. Gases are ideal, with their translation, rigid rotation, symmetry number and spin. Calculated vibrations are r²SCAN+rVV10's harmonic ones, of the whole molecule and of the surface's light atoms that it engages. A small imaginary one counts as real, and any under 50 cm⁻¹ is raised to that. Vibrations from the clean face are r²SCAN+rVV10's harmonic ones for the same sort of state without the inhibitor, so they leave out any entropy that crowding takes. Estimated vibrations come from a rule of ours, which turns a gas's rigid motions into soft vibrations and is fitted to calculated ones, so their prefactors are only typical ones. On 919 calculated states, most of them outside that fit, it misses the free energy's thermal part by 12% on average (about 13-fold in a rate at 280 °C), and by far more with bulky ligands, so it's shifted to match a like calculated state where there is one. Every site is taken to cover 0.2 nm², to match the calculated one, to ignore its neighbours and to trap each molecule that strikes it while it's empty. Desorption follows from that by detailed balance. “At once” marks a constant over kT/h, about 10¹³ s⁻¹, where this theory fails and no spread is given. A reaction's rate is how fast an unreacted site is converted for good, if that were its only reaction. A product can fall back until its by-product leaves, or until a further step uses it up, which is assumed to take a second. Only the time that a site spends unreacted is counted, so a rate can exceed that step's. A layer's group that leaves as a molecule counts as lost only once it's in the gas. An H atom that splits off an arriving molecule on a metal is assumed not to return. The rate includes the wait for a molecule, so it can't exceed the collisions, and methods that all reach that limit may still differ on the barrier. Tunnelling, other conformers and a weakly bound molecule's free gliding are left out, so the spread isn't the whole error. These are single steps on an ideal face, and not rates of growth.", "celsius": [250, 400, 550], "pressures_Pa": {"precursor": 10, "inhibitor": 100, "co-reactant": 100}}, "surfaces": {"Pt(111)": {"is": "bare Pt(111)", "work_function_eV": {"r²SCAN+rVV10": 5.82}}, "SiO₂": {"is": "amorphous SiO₂ with 4.1 OH per nm²", "note": "This is one patch of 1.5 nm² of one glass, whose sites differ from each other and from other patches'. It has strained small rings, and hollows about 5 Å deep.", "slab's_band_edges_from_the_vacuum_eV": {"r²SCAN+rVV10": {"highest_filled": -8.15, "lowest_empty": -1.93}, "HSE06-D3(BJ)": {"highest_filled": -9.09, "lowest_empty": -1.75}}}}, "precursor_on_the_clean_surfaces": {"Pt(111)": {"cell": "1.07 nm², 64 atoms before the gas, 3×3 k-points and 570 eV", "doubts": ["Some of these results are doubtful; see the notes after them."], "whole_molecule": {"held_by": "2 bonds between its Mo and the face's Pt and 4 bonds between its Cl and the face's Pt", "shortest_distances_Å": {"its Mo to the face's Pt": 2.5, "its Cl to the face's Pt": 2.38}, "its_most_stretched_bond": "Mo–Cl, by 17%", "bader_charge_of_the_bound_molecule_e": -0.37, "binding_energy_eV": {"r²SCAN+rVV10": -3.28, "rev-vdW-DF2": -2.52, "optB88-vdW": -2.5, "spread": "0.78 eV (24%)"}, "vibrations": "calculated", "desorption": {"log10_prefactor_per_second_at_400_C": 17.8, "log10_rate_constant_per_second": {"r²SCAN+rVV10": [-12.5, -5.7, -1.4], "rev-vdW-DF2": [-5.1, 0.0, 3.2], "optB88-vdW": [-4.9, 0.2, 3.4], "spread": [7.6, 5.9, 4.8]}}}, "fastest_reaction_by_r²SCAN+rVV10_at_400_C": {"equation": "MoCl₅ → MoCl₄* + Cl*", "doubts": ["Some of these results are doubtful; see the notes after them."], "sort": "scission of its Mo–Cl bond", "lengths_at_its_top_Å": {"Mo–Cl, parting": 3.59}, "bader_charge_of_the_gas's_atoms_at_its_end_e": -0.41, "barrier_eV": {"r²SCAN+rVV10": 0.18, "rev-vdW-DF2": 0.16, "optB88-vdW": 0.15, "spread": "0.03 eV (17%)"}, "top_eV": {"r²SCAN+rVV10": -3.11, "rev-vdW-DF2": -2.36, "optB88-vdW": -2.35, "spread": "0.76 eV (24%)"}, "reaction_energy_eV": {"r²SCAN+rVV10": -3.42, "rev-vdW-DF2": -2.58, "optB88-vdW": -2.5, "spread": "0.92 eV (27%)"}, "vibrations": "calculated", "log10_prefactor_per_second_at_400_C": 12.9, "notes_on_the_results": {"doubts": ["By r²SCAN+rVV10 at 400 °C its product mostly falls back, so its rate rests on the assumed further step, and would be higher if that is quicker, as when its parts move apart on the metal or one of them desorbs."]}}, "log10_rate_of_the_fastest_reaction_per_site_per_second": {"r²SCAN+rVV10": [1.7, 1.4, 1.2], "rev-vdW-DF2": [0.9, 0.8, 0.6], "optB88-vdW": [0.4, 0.4, 0.3], "spread": [1.3, 1.0, 0.9]}, "notes_on_the_results": {"doubts": ["In r²SCAN+rVV10 the sizes of the face's moments grow by 4 μB in all under the bound molecule, and the binding includes that change.", "The program warned of the electronic state or energy of the bound molecule (unconfirmed state)."]}}, "SiO₂": {"cell": "1.45 nm², 101 atoms before the gas, 1×1 k-points and 540 eV", "whole_molecule": {"held_by": "1 bond between its Mo and the face's O and 1 hydrogen bond between its Cl and the face's H", "shortest_distances_Å": {"its Mo to the face's O": 2.28, "its Cl to the face's H": 2.11}, "bader_charge_of_the_bound_molecule_e": -0.04, "binding_energy_eV": {"r²SCAN+rVV10": -1.08, "rev-vdW-DF2": -0.9, "optB88-vdW": -1.18, "HSE06-D3(BJ)": -1.15, "spread": "0.28 eV (26%)"}, "vibrations": "calculated", "desorption": {"log10_prefactor_per_second_at_400_C": 17.6, "log10_rate_constant_per_second": {"r²SCAN+rVV10": [8.3, 10.4, 11.7], "rev-vdW-DF2": [10.0, 11.7, 12.8], "optB88-vdW": [7.4, 9.7, 11.1], "HSE06-D3(BJ)": [7.6, 9.9, 11.3], "spread": [2.6, 2.0, 1.7]}}}, "fastest_reaction_by_r²SCAN+rVV10_at_400_C": {"equation": "O–H* + MoCl₅ → O–MoCl₄* + HCl", "doubts": ["Some of these results are doubtful; see the notes after them."], "sort": "exchange of its Cl with the face's O–H", "lengths_at_its_top_Å": {"O–H, parting": 1.83, "H–Cl, forming": 1.31, "Mo–O, forming": 1.96}, "barrier_eV": {"r²SCAN+rVV10": 0.66, "rev-vdW-DF2": 0.6, "optB88-vdW": 0.56, "HSE06-D3(BJ)": 0.64, "spread": "0.10 eV (15%)"}, "top_eV": {"r²SCAN+rVV10": -0.41, "rev-vdW-DF2": -0.31, "optB88-vdW": -0.62, "HSE06-D3(BJ)": -0.51, "spread": "0.31 eV (76%)"}, "reaction_energy_with_the_by_product_in_the_gas_eV": {"r²SCAN+rVV10": -0.2, "rev-vdW-DF2": -0.15, "optB88-vdW": -0.4, "HSE06-D3(BJ)": -0.35, "spread": "0.25 eV (125%)"}, "the_same_with_the_product_settled_to_a_lower_form_which_the_rates_do_not_use_eV": {"r²SCAN+rVV10": -0.67, "rev-vdW-DF2": -0.5, "optB88-vdW": -0.65, "HSE06-D3(BJ)": -0.72, "spread": "0.22 eV (33%)"}, "desorption_barrier_of_the_by_product_eV": {"r²SCAN+rVV10": 0.34, "rev-vdW-DF2": 0.31, "optB88-vdW": 0.4, "HSE06-D3(BJ)": 0.37, "spread": "0.09 eV (26%)"}, "vibrations": "calculated", "log10_prefactor_per_second_at_400_C": 13.3, "notes_on_the_results": {"doubts": ["Another proposed path, which might be lower, came to nothing in DFT."]}}, "log10_rate_of_the_fastest_reaction_per_site_per_second": {"r²SCAN+rVV10": [3.1, 2.3, 1.8], "rev-vdW-DF2": [2.2, 1.6, 1.2], "optB88-vdW": [4.1, 3.7, 3.1], "HSE06-D3(BJ)": [3.8, 3.0, 2.4], "spread": [1.9, 2.1, 1.9]}, "other_reactions": [{"equation": "MoCl₅ → MoCl₄* + Cl*", "no_result": "DFT followed it, but its top, its product or its rate was unsound, so its values are left out. As calculated it wasn't clearly faster than those that are given, though it might be."}]}}, "inhibitor_on_the_clean_surfaces": {"Pt(111)": {"cell": "1.07 nm², 64 atoms before the gas, 3×3 k-points and 570 eV", "doubts": ["Some of these results are doubtful; see the notes after them."], "whole_molecule": {"held_by": "2 bonds between its C and the face's Pt and 1 bond between its O and the face's Pt", "shortest_distances_Å": {"its C to the face's Pt": 2.1, "its O to the face's Pt": 2.18}, "its_most_stretched_bond": "C–C, by 9%", "bader_charge_of_the_bound_molecule_e": -0.05, "binding_energy_eV": {"r²SCAN+rVV10": -1.52, "rev-vdW-DF2": -1.1, "optB88-vdW": -1.13, "spread": "0.42 eV (28%)"}, "vibrations": "calculated", "desorption": {"log10_prefactor_per_second_at_400_C": 19.1, "log10_rate_constant_per_second": {"r²SCAN+rVV10": [5.1, 8.3, 10.2], "rev-vdW-DF2": [9.2, 11.5, 12.8], "optB88-vdW": [9.0, 11.3, 12.7], "spread": [4.1, 3.2, 2.6]}}}, "fastest_reaction_by_r²SCAN+rVV10_at_400_C": {"equation": "Hacac → acac* + H*, by O–H scission", "doubts": ["Some of these results are doubtful; see the notes after them."], "sort": "scission of its O–H bond", "lengths_at_its_top_Å": {"O–H, parting": 1.35}, "bader_charge_of_the_gas's_atoms_at_its_end_e": -0.04, "barrier_eV": {"r²SCAN+rVV10": 0.74, "rev-vdW-DF2": 0.67, "optB88-vdW": 0.62, "spread": "0.12 eV (16%)"}, "top_eV": {"r²SCAN+rVV10": -0.78, "rev-vdW-DF2": -0.43, "optB88-vdW": -0.5, "spread": "0.35 eV (45%)"}, "vibrations": "calculated", "log10_prefactor_per_second_at_400_C": 14.9, "notes_on_the_results": {"doubts": ["By r²SCAN+rVV10 at 400 °C its H could return within a second, so its rate holds only if that H is carried off."]}}, "log10_rate_of_the_fastest_reaction_per_site_per_second": {"r²SCAN+rVV10": [5.4, 5.3, 5.2], "rev-vdW-DF2": [5.1, 4.3, 3.7], "optB88-vdW": [5.3, 4.8, 4.2], "spread": [0.3, 1.0, 1.5]}, "other_reactions": [{"equation": "Hacac → C₅H₇O₂* + H*, by C–H scission, with further changes of bonds", "r²SCAN+rVV10": {"top_eV": -0.72}, "notes_on_the_results": {"doubts": ["Bonds other than its own changed too, and the energies include that."]}}], "notes_on_the_results": {"doubts": ["The program warned of the electronic state or energy of the bound molecule (unconfirmed nonmagnetic state)."]}}, "SiO₂": {"cell": "1.45 nm², 101 atoms before the gas, 1×1 k-points and 540 eV", "whole_molecule": {"held_by": "1 hydrogen bond between its O and the face's H", "shortest_distances_Å": {"its O to the face's H": 1.67}, "bader_charge_of_the_bound_molecule_e": 0.05, "binding_energy_eV": {"r²SCAN+rVV10": -1.15, "rev-vdW-DF2": -1.07, "optB88-vdW": -1.32, "HSE06-D3(BJ)": -1.18, "ωB97M-V": -1.15, "spread": "0.25 eV (22%)"}, "vibrations": "calculated", "desorption": {"log10_prefactor_per_second_at_400_C": 17.9, "log10_rate_constant_per_second": {"r²SCAN+rVV10": [7.9, 10.2, 11.5], "rev-vdW-DF2": [8.7, 10.8, 12.1], "optB88-vdW": [6.3, 8.9, 10.5], "HSE06-D3(BJ)": [7.6, 9.9, 11.4], "ωB97M-V": [7.9, 10.2, 11.6], "spread": [2.4, 1.9, 1.6]}}}, "fastest_reaction_by_r²SCAN+rVV10_at_400_C": {"equation": "OH* + Hacac → acac* + H₂O", "doubts": ["Some of these results are doubtful; see the notes after them."], "sort": "condensation of its O–H with the face's O–H group", "lengths_at_its_top_Å": {"O–H, parting": 1.37, "Si–O, parting": 1.82, "H–O, forming": 1.07, "Si–O, forming": 1.77}, "barrier_eV": {"r²SCAN+rVV10": 1.35, "rev-vdW-DF2": 1.36, "optB88-vdW": 1.5, "HSE06-D3(BJ)": 1.45, "ωB97M-V": 1.43, "spread": "0.15 eV (11%)"}, "top_eV": {"r²SCAN+rVV10": 0.2, "rev-vdW-DF2": 0.3, "optB88-vdW": 0.18, "HSE06-D3(BJ)": 0.27, "ωB97M-V": 0.28, "spread": "0.12 eV (60%)"}, "desorption_barrier_of_the_by_product_eV": {"r²SCAN+rVV10": 0.53, "rev-vdW-DF2": 0.36, "optB88-vdW": 0.45, "HSE06-D3(BJ)": 0.33, "ωB97M-V": 0.49, "spread": "0.20 eV (38%)"}, "vibrations": "calculated", "log10_prefactor_per_second_at_400_C": 11.8, "notes_on_the_results": {"doubts": ["A stretch of its way has no located saddle, and a higher one may lie there."]}}, "log10_rate_of_the_fastest_reaction_per_site_per_second": {"r²SCAN+rVV10": [-3.6, -3.0, -2.6], "rev-vdW-DF2": [-4.6, -3.8, -3.2], "optB88-vdW": [-3.5, -2.9, -2.5], "HSE06-D3(BJ)": [-4.2, -3.5, -3.0], "ωB97M-V": [-4.0, -3.6, -3.1], "spread": [1.1, 0.9, 0.7]}, "other_reactions": [{"equation": "Hacac → acac* + H*, by O–H scission, opening one of the face's Si–O bonds", "r²SCAN+rVV10": {"top_eV": 0.27}, "notes_on_the_results": {"doubts": ["At 400 °C its product mostly falls back."]}}]}}, "inhibitor_layers": {"Pt(111)": {"doubts": ["Some of these results are doubtful; see the notes after them."], "molecules_in_the_cell": 4, "molecules_per_nm2": 2.4, "height_Å": 4.2, "bonds_to_the_face": {"C–Pt": {"for_each_molecule": 2.0, "mean_Å": 2.14}}, "share_of_the_face_hidden_from_above": 0.88, "widest_opening_from_above_Å": 1.6, "widest_opening_with_one_missing_Å": 5.1, "energy_of_adding_the_first_eV": {"r²SCAN+rVV10": -1.41, "rev-vdW-DF2": -1.03, "optB88-vdW": -1.08, "spread": "0.38 eV (27%)"}, "loss_by_H₂": {"equation": "C₅H₇O₂* + H₂ → Hacac + H*", "doubts": ["Some of these results are doubtful; see the notes after them."], "top_eV": {"r²SCAN+rVV10": 0.26, "rev-vdW-DF2": 0.31, "optB88-vdW": 0.44, "spread": "0.18 eV (69%)"}, "reaction_energy_with_the_by_product_in_the_gas_eV": {"r²SCAN+rVV10": 0.66, "rev-vdW-DF2": 0.44, "optB88-vdW": 0.62, "spread": "0.22 eV (33%)"}, "vibrations": "calculated", "log10_rate_per_molecule_per_second": {"r²SCAN+rVV10": [1.3, 2.0, 2.5], "rev-vdW-DF2": [0.9, 1.7, 2.2], "optB88-vdW": [-0.4, 0.7, 1.4], "spread": [1.7, 1.3, 1.1]}, "notes_on_the_results": {"doubts": ["Its saddle is very loose, or another motion's.", "The layer is crowded, in that its weakest molecule gains 0.4 eV less than a lone one in r²SCAN+rVV10. Any one molecule's loss can relieve that, so a fast loss may only thin the layer."]}}, "notes_on_the_results": {"doubts": ["A lone molecule's first product reacted further as DFT relaxed it, and the layer is of what it became. In a crowded layer that might not happen."]}}, "SiO₂": {"doubts": ["Some of these results are doubtful; see the notes after them."], "molecules_in_the_cell": 1, "molecules_per_nm2": 0.7, "height_Å": 4.3, "bonds_to_the_face": {"O–Si": {"for_each_molecule": 2.0, "mean_Å": 1.82}}, "hydrogen_bonds": {"the face's O–H to its O": {"for_each_molecule": 1.0, "mean_Å": 1.97}}, "share_of_the_face_hidden_from_above": 0.24, "widest_opening_from_above_Å": 8.0, "face's_protons_left_in_the_cell": {"O–H": 7}, "energy_of_adding_the_first_eV": {"r²SCAN+rVV10": -1.19, "rev-vdW-DF2": -1.0, "optB88-vdW": -1.19, "HSE06-D3(BJ)": -1.16, "ωB97M-V": -1.25, "spread": "0.25 eV (21%)"}, "notes_on_the_results": {"doubts": ["By r²SCAN+rVV10 this form wouldn't be taken up in 100 s at 100 Pa and then stay for a second, between 100 and 300 °C, so the layer may not form.", "The layer that we call full hides 24% of the face, not counting the face's own groups, and has an opening 8.0 Å wide. One more molecule can be added, and only our criterion on its energy stops the layer there."]}}}, "precursor_on_a_full_layer": {"Pt(111)": {"cell": "1.67 nm², with 156 atoms in the slab and its layer, 2×2 k-points and a cutoff of 570 eV", "whole_molecule": {"held_by": "bonding of its Mo to an inhibitor's O, bonding of its Cl to the face's Pt and hydrogen bonding of its Cl to an inhibitor's H", "shortest_distances_Å": {"its Cl to an inhibitor's H": 2.49, "its Cl to the face's Pt": 2.56, "its Mo to an inhibitor's O": 2.11}, "height_of_its_Mo_above_the_undisturbed_layer's_highest_heavy_atom_Å": 1.5, "bader_charge_of_the_bound_molecule_e": -0.67, "binding_energy_eV": {"r²SCAN+rVV10": -1.18, "rev-vdW-DF2": -0.68, "optB88-vdW": -0.91, "spread": "0.50 eV (42%)"}, "vibrations": "estimated", "desorption": {"log10_prefactor_per_second_at_400_C": 18.2, "log10_rate_constant_per_second": {"r²SCAN+rVV10": [7.6, 10.0, 11.4], "rev-vdW-DF2": [12.4, "at once", "at once"], "optB88-vdW": [10.2, 12.0, 13.1], "spread": [4.8, null, null]}}}, "fastest_reaction_by_r²SCAN+rVV10_at_400_C": {"equation": "[C₅H₆O₂]H* + MoCl₅ → [C₅H₆O₂]MoCl₄* + HCl, where the inhibitor's group is in square brackets", "sort": "an attack at the inhibitor's own O–H", "lengths_at_its_top_Å": {"O–H, parting": 1.64, "H–Cl, forming": 1.36, "Mo–O, forming": 2.5}, "barrier_eV": {"r²SCAN+rVV10": 0.83, "rev-vdW-DF2": 0.81, "optB88-vdW": 0.79, "spread": "0.04 eV (5%)"}, "top_eV": {"r²SCAN+rVV10": -0.34, "rev-vdW-DF2": 0.14, "optB88-vdW": -0.11, "spread": "0.48 eV (141%)"}, "reaction_energy_with_the_by_product_in_the_gas_eV": {"r²SCAN+rVV10": -0.23, "rev-vdW-DF2": 0.14, "optB88-vdW": -0.08, "spread": "0.37 eV (161%)"}, "desorption_barrier_of_the_by_product_eV": {"r²SCAN+rVV10": 0.46, "rev-vdW-DF2": 0.42, "optB88-vdW": 0.47, "spread": "0.05 eV (11%)"}, "vibrations": "estimated", "log10_prefactor_per_second_at_400_C": 13.2}, "log10_rate_of_the_fastest_reaction_per_site_per_second": {"r²SCAN+rVV10": [1.7, 1.1, 0.7], "rev-vdW-DF2": [-2.9, -2.5, -2.3], "optB88-vdW": [-0.5, -0.7, -0.7], "spread": [4.6, 3.6, 3.0]}, "other_reactions": [{"equation": "MoCl₅ → MoCl₄* + Cl*", "doubts": ["Some of these results are doubtful; see the notes after them."], "r²SCAN+rVV10": {"top_eV": 0.7, "reaction_energy_eV": 0.15}, "notes_on_the_results": {"doubts": ["At 400 °C its product mostly falls back.", "Its saddle wasn't followed down to the reactants and the products.", "The search moved inhibitors by up to 2.2 Å across the face, and the energies include that. No barrier to those moves was calculated, so the layer may block more than this shows.", "The search drew one of the face's own Pt atoms 2.0 Å up, and the energies include that. No barrier to that was calculated.", "The search drew one of the face's own Pt atoms 2.2 Å up in the products, and the energies include that. No barrier to that was calculated."]}}]}, "SiO₂": "It wasn't calculated, since this layer isn't shown to stay at any of these temperatures, by any of the methods."}, "precursor_on_a_layer_with_one_molecule_missing": {"Pt(111)": {"cell": "1.67 nm², with 142 atoms in the slab and its layer, 2×2 k-points and a cutoff of 570 eV", "not_searched": ["No further reaction was searched, since in the learned potential the precursor reacts freely with the face itself."], "whole_molecule": {"held_by": "bonding of its Mo to the face's Pt and bonding of its Cl to the face's Pt", "shortest_distances_Å": {"its Cl to the face's Pt": 2.41, "its Mo to the face's Pt": 2.51}, "height_of_its_Mo_above_the_undisturbed_layer's_highest_heavy_atom_Å": -1.0, "bader_charge_of_the_bound_molecule_e": -0.7, "binding_energy_eV": {"r²SCAN+rVV10": -3.17, "rev-vdW-DF2": -2.33, "optB88-vdW": -2.37, "spread": "0.84 eV (26%)"}, "vibrations": "estimated", "desorption": {"log10_prefactor_per_second_at_400_C": 18.2, "log10_rate_constant_per_second": {"r²SCAN+rVV10": [-11.6, -5.0, -0.8], "rev-vdW-DF2": [-3.5, 1.3, 4.4], "optB88-vdW": [-3.9, 1.0, 4.1], "spread": [8.1, 6.3, 5.2]}}}, "fastest_reaction_by_r²SCAN+rVV10_at_400_C": {"equation": "MoCl₅ → MoCl₄* + Cl*", "doubts": ["Some of these results are doubtful; see the notes after them."], "sort": "scission of its Mo–Cl bond", "lengths_at_its_top_Å": {"Mo–Cl, parting": 3.21}, "barrier_eV": {"r²SCAN+rVV10": 0.34, "rev-vdW-DF2": 0.3, "optB88-vdW": 0.28, "spread": "0.06 eV (18%)"}, "top_eV": {"r²SCAN+rVV10": -2.84, "rev-vdW-DF2": -2.03, "optB88-vdW": -2.09, "spread": "0.81 eV (29%)"}, "reaction_energy_eV": {"r²SCAN+rVV10": -3.11, "rev-vdW-DF2": -2.28, "optB88-vdW": -2.33, "spread": "0.83 eV (27%)"}, "vibrations": "from the clean face and estimated", "log10_prefactor_per_second_at_400_C": 13.2, "notes_on_the_results": {"doubts": ["By r²SCAN+rVV10 at 400 °C its product mostly falls back, so its rate rests on the assumed further step, and would be higher if that is quicker, as when its parts move apart on the metal or one of them desorbs."]}}, "log10_rate_of_the_fastest_reaction_per_site_per_second": {"r²SCAN+rVV10": [-0.4, -0.2, 0.0], "rev-vdW-DF2": [-0.4, -0.1, -0.5], "optB88-vdW": [-0.3, -0.1, -0.3], "spread": [0.1, 0.1, 0.5]}}, "SiO₂": "It wasn't calculated, since this layer isn't shown to stay at any of these temperatures, by any of the methods."}, "comparison": {"about": "These are calculated steps on ideal slabs, and no forecast of whether or where a film grows, even where the methods agree. A rule that we built on such steps called 22 of 50 published cases of selective deposition rightly (44%), where always saying “no selectivity” gets 25. What follows comes from the same states as the rates above. The precursor's uptake is how often an empty site gains it for at least a second. Where the bound molecule stays that long, every collision is assumed to count, less any that a calculated saddle before that state turns back. Otherwise it's the collisions times the chance of its likeliest reaction that leaves its central atom there. It has a range where a product can fall back or carry that atom off, or where the whole molecule, if it ignored its neighbours, would fill most sites but leaves within a second, as the further step that uses that state up takes a second or no time. Where r²SCAN+rVV10 has a by-product leave within that second, its calculated exit is the further step, and gives no range. By our own criterion the inhibitor stays where a lone molecule takes the layer's form within 100 s at 100 Pa, and then can't return to the gas within a second. A form that loses an H to a metal, or an acidic one to a bare metallic nitride's N or a metal's adsorbed O (whose hop to the metal is assumed), stays instead unless it's over 0.2 eV uphill in free energy, with that H adsorbed or gone as H₂ at 0.1 Pa, and always where we lack the H's energy. The layer is then taken to be complete, unless heat removes one of its molecules, or takes one over the top of a scission on a metal (other than a β hydrogen's), within a second, which may only thin it, and the precursor then has no rate. Nor has it where a form that wouldn't last crosses such a top, or loses one of two fragments other than H, sooner than it returns to the gas. Otherwise, where no form stays the surface is taken to be clean, though a few molecules may still break there, and where only another form does, whose layer wasn't calculated, the precursor has no rate. A layer is full by our own cut-off on what a further molecule gains, and a missing molecule's site is as it was before the inhibitor came. Further bonds, cross-links and reactions of a molecule's leftover ligands are left out, and only a few sorts of loss were searched. A form that has given off a by-product is assumed not to return, though on a hydroxylated oxide it might, by taking a neighbouring OH's proton.", "the_inhibitor's_fate": {"Pt(111)": {"note": "These leave out its decomposition, which has no calculated rate.", "r²SCAN+rVV10": ["stays unless it decomposes", "stays unless it decomposes", "stays unless it decomposes"], "rev-vdW-DF2": ["stays unless it decomposes", "stays unless it decomposes", "stays unless it decomposes"], "optB88-vdW": ["stays unless it decomposes", "stays unless it decomposes", "stays unless it decomposes"]}, "SiO₂": {"r²SCAN+rVV10": ["doesn't stay", "doesn't stay", "doesn't stay"], "rev-vdW-DF2": ["doesn't stay", "doesn't stay", "doesn't stay"], "optB88-vdW": ["doesn't stay", "doesn't stay", "doesn't stay"], "HSE06-D3(BJ)": ["doesn't stay", "doesn't stay", "doesn't stay"], "ωB97M-V": ["reacts too slowly to stay", "doesn't stay", "doesn't stay"]}}, "log10_of_the_precursor's_uptake_on_Pt(111)_over_that_on_SiO₂": {"without the inhibitor": {"r²SCAN+rVV10": [1.0, 1.8, 2.2], "rev-vdW-DF2": [2.0, 2.5, "0.3 to 2.8"], "optB88-vdW": [0.0, 0.2, "-2.0 to 1.0"], "spread": [2.0, 2.3, 4.2]}}, "at_400_C": {"the inhibitor": "By r²SCAN+rVV10, on Pt(111) the inhibitor stays unless it decomposes, and on SiO₂ it doesn't stay. On Pt(111) the layer's form lasts only if the H that it loses is carried off. On Pt(111) H₂ removes a better-held molecule of the layer in very roughly 10^-2 s (C₅H₇O₂* + H₂ → Hacac + H*, +0.7 eV), which may only thin it, as it's crowded. What that leaves can differ from the calculated gap. On Pt(111) the layer is of what a lone molecule went on to become (Hacac → C₅H₇O₂* + ½ H₂) after scission of one of its C–H bonds, which might not happen in a crowd. On Pt(111) no rate is given for the layer's loss by heat. On SiO₂ the inhibitor would react in about 10^3.0 s, so a longer dose or a slightly lower barrier would leave some of it.", "without the inhibitor": "By r²SCAN+rVV10, on Pt(111) the precursor binds by 3.3 eV and stays, and is assumed to be taken up at every collision, which is an upper limit, as any barrier on its way in is left out. On SiO₂ the precursor is taken up by reacting (O–H* + MoCl₅ → O–MoCl₄* + HCl), at about 10^2 s⁻¹. On SiO₂ that reaction may have an easier way than the one that is given, so the rate may be too low. Its calculated uptake is at least tenfold faster on Pt(111) by r²SCAN+rVV10 and rev-vdW-DF2, but within tenfold on the two by optB88-vdW. It's over 1 s⁻¹ on both by all 3 methods."}}, "run_times": {"about": "Measured hours of all the calculations that this pair draws on, most of which other records share. A card is a GPU.", "programs": ["dft", "dft", "PET-MAD-S 1.6.0", "simple-dftd3 1.7"], "r²SCAN+rVV10": {"core_hours": 2341.52}, "rev-vdW-DF2": {"core_hours": 270.93}, "optB88-vdW": {"core_hours": 263.41}, "HSE06-D3(BJ)": {"core_hours": 1.52, "card_hours": 0.11}, "ωB97M-V": {"core_hours": 0.38, "card_hours": 0.12}, "searches, and other runs": {"core_hours": 456.46, "card_hours": 0.23}}}